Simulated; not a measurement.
{"formula": "RhPd2Pt6", "space_group": "C2/m", "property": "orbital make-up of the electronic states", "method": {"name": "r²SCAN, with Löwdin's projections of the states", "program": "our DFT code", "known_error": "In our tests on 61 crystals, our DFT code and VASP agreed within 0.05 eV on a centre and 1 point on a share nine times in ten, but another choice of orbitals often changes a share by 10 to 60% of itself, and typically moves a centre by 0.1 eV, or by 0.3 for an early metal's d and 0.7 for a metal's p."}, "notes": ["Our DFT code projects the states on free atoms' orbitals, made orthogonal by Löwdin's method, and our own script averages over energy, so counts and shares are approximate.", "A shell's centre is the mean energy of the middle 80% of its filled states, over all its element's atoms, and its marks are the means around their 10% and 90% points. Its count includes its share of the bonds, so a formally empty shell has one too.", "Energies are from the Fermi level, and states are counted down to −12 eV. A shell may have gaps between its marks, so its centre is a mean and needn't be a level. Weight in a distant band can pull a mark far out, and the centre too.", "Densities of states are of both spins, and are converged to about 5%, except beside narrow peaks and in dips. Those at the Fermi level are averaged over about 0.1 eV, so beside a steep edge they take in its tail.", "The rest of the states lies in shells that aren't named, such as most elements' outer s, or in no orbital, as between the atoms. Most metals' empty p shells aren't projected on, so their neighbours' counts and shares take in part of that weight.", "These states are calculated without spin–orbit coupling, which would split Pt 5d.", "The remaining notes are on the crystal's structure and ground state.", "The magnetic orders were compared without spin–orbit coupling, which is strong on Rh, and can change which is lowest.", "r²SCAN can give a metal moments that are too large, or that the real one lacks, and can choose the wrong order."], "values": {"filled_shells": {"Rh 4d": {"electrons_per_atom": 8.1, "centre_eV": -2.76, "lower_mark_eV": -5.4, "upper_mark_eV": -0.5}, "Pd 4d": {"electrons_per_atom": 9.2, "centre_eV": -2.92, "lower_mark_eV": -5.3, "upper_mark_eV": -0.7}, "Pt 5d": {"electrons_per_atom": 8.9, "centre_eV": -3.4, "lower_mark_eV": -6.0, "upper_mark_eV": -0.7}}, "states_at_the_fermi_level_per_eV_per_atom": 1.33, "mean_states_per_eV_per_atom_in_ranges_from_the_fermi_level": {"−1.5 to 0 eV": 1.34, "−0.3 to 0 eV": 1.34, "0 to 0.3 eV": 1.17, "0 to 1.5 eV": 0.61}, "shares_at_the_fermi_level_percent": {"Pt 5d": 63, "Pd 4d": 18, "Rh 4d": 14, "the rest": 5}, "states_at_the_fermi_level_per_eV_per_atom_of_its_element": {"Rh 4d": 1.7, "Pd 4d": 1.09, "Pt 5d": 1.25}}, "structure": {"cell": {"a": 14.381, "b": 2.769, "c": 8.328, "beta": 124.9}, "sites": [["Rh", "2a", 0, 0, 0], ["Pd", "4i", 0.3346, 0, 1], ["Pt", "4i", 0.0012, 0, 0.6705], ["Pt", "4i", 0.3329, 0, 0.3323], ["Pt", "4i", 0.3358, 0, 0.6722]], "relaxed_in": "r²SCAN", "starting_structure": "a calculated one from the Alexandria database"}, "ground_state": {"method": "r²SCAN", "program": "our DFT code", "energy_above_hull_meV_per_atom": 21, "magnetic_order": "ferromagnetic"}, "notes_on_the_results": {"notes": ["Within 1.5 eV of the Fermi level the density of states, per eV and atom and averaged over about 0.1 eV, is highest (1.56) at −0.40 eV. Within 1.5 eV of the Fermi level it is lowest (0.26) at +1.30 eV."]}, "run_times": {"this_property": ["Our DFT code, r²SCAN single point with density of states (9 atoms, 13×13×13 k-mesh, 25×25×25 k-mesh for the density of states, spin-polarised): 8.8 min on 16 vCPUs (AMD EPYC)."]}}